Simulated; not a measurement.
{"formula": "Na3Sn2ClF6", "space_group": "R-3c", "property": "relaxed structure and ground state", "method": {"name": "r²SCAN", "program": "ABINIT 10.8.3", "in_general": "The crystal is relaxed with density functional theory in ABINIT, a plane-wave PAW code, using r²SCAN, a meta-GGA functional, with spin. DFT starts from a learned potential's guess (PET-MAD or PET-OMat) where that lies near the starting structure, and from the starting structure too where the guess goes far. A few collinear magnetic orders are tried wherever a moment survives, and the relaxation keeps the starting symmetry unless such an order lowers it. All this is at 0 K, for perfectly ordered crystals, without zero-point energy, spin–orbit coupling, a Hubbard U or long-range dispersion forces. ABINIT's PAW files are the JTH set, which was made with PBE.", "caveats": ["With this program's PAW files, the formation energies of some oxides, nitrides and fluorides lay 0.04 to 0.07 eV per atom from another program's in tests."]}, "structure": {"cell": {"a": 5.734, "c": 42.89}, "sites": [["Na", "6b", 0, 0, 0], ["Na", "12c", 0, 0, 0.1845], ["Sn", "12c", 0, 0, 0.1079], ["Cl", "6a", 0, 0, 0.25], ["F", "36f", 0.0439, 0.4191, 0.3067]], "relaxed_in": "r²SCAN", "starting_structure": "a calculated one from the Materials Cloud three-dimensional crystals database, as copied in the data set Massive Atomic Diversity", "before_relaxation": {"space_group": "R-3c", "cell": {"a": 5.726, "c": 43.025}, "sites": [["Na", "6b", 0, 0, 0], ["Na", "12c", 0, 0, 0.1845], ["Sn", "12c", 0, 0, 0.1072], ["Cl", "6a", 0, 0, 0.25], ["F", "36f", 0.0418, 0.4178, 0.3062]]}}, "values": {"volume_Å3_per_atom": 16.96, "density_g_per_cm3": 3.72, "formation_energy_eV_per_atom": -2.569, "band_gap_eV": 3.66, "least_direct_gap_eV": 3.88, "magnetic_order": "none"}, "notes_on_the_results": {"notes": ["Relaxed Na₃Sn₂ClF₆: space group R-3c, 24 atoms in the primitive cell, 16.96 Å³ per atom, 3.72 g/cm³", "Neighbours: Na1 has 6 F at 2.27 Å [NaF₆ octahedron, angles 83 to 97°]. Na2 has 6 F (3 at 2.32 and 3 at 2.46 Å) and 1 Cl at 2.81 Å. Sn has 3 F at 2.08 Å [SnF₃ trigonal pyramid]. Cl has 2 Na at 2.81 Å (180° apart). F has 1 Sn at 2.08 Å and 3 Na (1 at 2.27, 1 at 2.32 and 1 at 2.46 Å). The shortest Na–Sn distance is 3.29 Å, Na–Na 3.40 Å and Sn–Sn 3.92 Å.", "Formation energy: −2.569 eV per atom, from bcc Na (space group Im-3m), grey Sn (space group Fd-3m), Cl₂ molecules and F₂ molecules.", "Magnetism: no moments survive from a start with parallel spins.", "Band gap (r²SCAN): 3.66 eV, indirect, from the zone-boundary point k = (0, 0.5, 1) to a point near k = (0.32, 0.34, 0.89). The least direct gap is 3.88 eV, at a point near k = (0.25, 0.37, 1). Here k is in the reciprocal axes of the conventional cell."]}, "run_times": {"this_calculation": ["The learned potential PET-MAD, first guess at the structure, which DFT may not use (24 atoms): 10 s on 4 vCPUs (Intel Xeon).", "ABINIT, r²SCAN single point, 2 runs (24 atoms): 11 min (16 k-points, spin-polarised, light settings) and 13 min (64 k-points) on 16 vCPUs (Intel Xeon).", "The learned potential PET-OMat, finite-difference Hessian to precondition DFT's relaxation (24 atoms): 9 s on 4 vCPUs (Intel Xeon).", "ABINIT, r²SCAN relaxation (24 atoms, 16 k-points, 3 steps): 14 min on 16 vCPUs (Intel Xeon).", "ABINIT, r²SCAN single point with band energies (24 atoms, 32 k-points, bands at 138 k-points): 22 min on 16 vCPUs (Intel Xeon).", "Together these used 16 vCPU-hours."]}}